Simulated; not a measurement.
{"fragment": "N(CH3)2", "formula": "C2H6N", "face": "γ-TiAl(110)", "about": "Part of a network of reactions for the thermal atomic layer deposition of TiAl on itself. The slab was cut from the crystal at rev-vdW-DF2's lattice (a = 2.808, c = 4.064 Å), and is 8.4 Å thick, with its lowest 57% of atoms held and Al outermost. Its indices are those of the usual four-atom cell, whose a is √2 times that one. In rev-vdW-DF2 it had the lowest surface energy, by only 1 to 3%, of 8 endings of 5 low-index faces that aren't polar, each in its smallest cell, at chemical potentials midway between those of the film's equilibria with its two neighbouring solids. In rev-vdW-DF2's tests of this slab with Cl, CO and an adatom, a finer k-mesh than the energies' moved an energy of adsorption by up to 0.02 eV (1.3%), a wider cell (where the site was the same) by 0.02 eV (1.4%), and more held layers by 0.09 eV (6.0%), where the percentages are of those energies' mean size. The film is taken to be this form of the crystal, though it may grow in another, or be amorphous. The clean slab has no moment in rev-vdW-DF2, but r²SCAN+rVV10 has a magnetic state that is 5 meV an atom lower, which isn't used.", "method": "Plane-wave PAW DFT. rev-vdW-DF2 made the structures and vibrations, from starts that learned potentials proposed, and r²SCAN+rVV10, optB88-vdW and RPBE are single points on those structures. optB88-vdW is close kin to rev-vdW-DF2, so their agreement shows little, and RPBE has no dispersion, so it binds large fragments too weakly. A star marks what is adsorbed. Each fragment is alone in its cell on a clean face, where a film that grows is crowded and rough. Energies are electronic, with no zero-point energy unless they say so. The slab is Al48Ti36, with its lowest 48 atoms held, in a cell of 1.37 nm² by 25 Å, with a dipole correction. Its k-mesh is 2×2 shifted for structures and 3×3 for energies, which are extrapolated from a Gaussian smearing of 0.2 eV. Each energy had a search for lower electronic states. rev-vdW-DF2's also tested for a magnet, and the other methods have spin only where it found one. Free molecules and solids were relaxed in rev-vdW-DF2 too, in cells and meshes of their own, and each method has one cutoff for them and the slab. Atoms count as bonded within 1.22 times the sum of their covalent radii plus 0.1 Å, and hollows of different stacking aren't told apart. Wavenumbers are with the slab held still, so by the reduced mass the stretch of a bond to one of its atoms is too low, by up to about half where that atom is much the lighter.", "search": "The learned potential PET-MAD relaxed 112 starts, which were made by docking it at random sites. It then tried 64 changes to the lowest. Another learned potential relaxed 144 more starts. DFT relaxed 2 of the proposed structures.", "known_errors": ["Against 9 binding energies of H, O and small molecules on Ru, Rh and Ir, derived from measurements, the mean absolute error was 0.33 eV (29% of the mean size) in rev-vdW-DF2, 0.49 (43%) in r²SCAN+rVV10, 0.33 (29%) in optB88-vdW and 0.29 (25%) in RPBE. In rev-vdW-DF2, all of them were too strong. RPBE's error is mostly that of NH₃ and two alkanes, which it binds too weakly or not at all. In rev-vdW-DF2, 7 differences between them of over 0.2 eV (0.61 on average) were 25% off, and 100% had the right sign. So rev-vdW-DF2 missed our pass mark (0.2 eV and 25%, with differences under 50% off and 85% right in sign). Trends between faces are barely tested. No measured case had a halogen, a precursor or a large ligand, or was on Mo or a compound.", "A random 75 early fragments were searched again, about three times as hard and from another seed. In rev-vdW-DF2 that found a state over 0.1 eV lower (3% of a mean formation energy) in 6 of them, by at most 0.8 eV. The larger ones among them had had about 50 to 65 starts on PET-MAD, where later ones have 112."], "first_starts_that_became_something_else_on_PET-MAD": {"CH3NCH2* + H*": 3}, "formation_energy_eV": {"reaction": "2 CH4(g) + NH3(g) → N(CH3)2* + 2.5 H2(g)", "rev-vdW-DF2": 0.91, "r²SCAN+rVV10": 1.16, "optB88-vdW": 0.82, "RPBE": 1.96, "range": "1.14 eV, 94% of their mean size (0.34 eV without RPBE)", "signs": "agree"}, "in_rev-vdW-DF2": {"bonded": "N to 2 Al", "bonds_to_the_slab_Å": {"N5–Al(s)": [2.02, 2.02]}, "own_bonds_Å": {"C1–H2": 1.1, "C1–H3": 1.1, "C1–H4": 1.1, "C1–N5": 1.48, "N5–C6": 1.48, "C6–H7": 1.1, "C6–H8": 1.1, "C6–H9": 1.1}, "bader_charge_e": -0.94, "bader_charges_e": {"C1": 0.28, "H2": -0.0, "H3": 0.01, "H4": -0.0, "N5": -1.52, "C6": 0.28, "H7": -0.0, "H8": 0.01, "H9": -0.0}, "work_function_eV": {"clean": 4.29, "with_it": 3.93}, "largest_move_of_a_slab_atom_Å": 0.13, "wavenumbers_cm-1": "108 131 148 208 227 242 243 395 466 874 1005 1077 1089 1132 1196 1381 1407 1418 1432 1436 1449 2898 2902 2953 2957 3005 3009", "poses_and_their_eV_above_it_on_the_structures_mesh": [["N to 2 Al", 0.0], ["N to 1 Al", 0.53]], "structure_Å": "C1 0.00 0.00 2.41; H2 0.00 -0.90 3.05; H3 -0.91 0.00 1.80; H4 -0.01 0.89 3.05; N5 1.20 0.01 1.53; C6 2.39 0.01 2.40; H7 2.39 0.90 3.05; H8 3.31 0.02 1.80; H9 2.40 -0.89 3.05; Al(s) 1.20 -1.40 0.08; Al(s) 1.19 1.42 0.08"}, "run_times": ["a search for a fragment's poses with the learned potential PET-MAD (93 atoms): 664 s on 16 vCPUs (AMD EPYC).", "relaxations with a learned potential, and not DFT (93 atoms): 18 s on one shared H100.", "rev-vdW-DF2 relaxation of a slab, 3 runs (84 to 93 atoms): 24 to 53 s each on 16 vCPUs (AMD EPYC).", "rev-vdW-DF2 single point on a slab, with a search for lower electronic states, 3 runs (84 to 93 atoms): 22 to 512 s each on 16 vCPUs (AMD EPYC).", "r²SCAN+rVV10 single point on a slab, with a search for lower electronic states, 2 runs (84 to 93 atoms): 85 to 165 s each on 16 vCPUs (AMD EPYC).", "optB88-vdW single point on a slab, with a search for lower electronic states, 2 runs (84 to 93 atoms): 35 to 50 s each on 16 vCPUs (AMD EPYC).", "RPBE single point on a slab, with a search for lower electronic states, 2 runs (84 to 93 atoms): 26 to 59 s each on 16 vCPUs (AMD EPYC).", "rev-vdW-DF2 force constants of an adsorbate by finite differences in the DFT code, 2 runs (93 atoms): 359 to 532 s each on 16 vCPUs (AMD EPYC)."]}